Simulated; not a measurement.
{"formula": "GeTe", "space_group": "R3m", "property": "self-trapping of a carrier as a small polaron", "of": {"carrier": "hole"}, "method": {"name": "r²SCAN+rVV10 supercell at one k-point, searched from several distortions in PBEsol, with the carrier's self-interaction avoided by taking its energy from an orbital of the distorted, neutral cell and its forces from a run with a twentieth of it", "program": "VASP 6.6.1, with our DFT code for the permittivities", "known_error": "In 34 cases in oxides and halides, of which only three were free holes, it agreed with measurement on whether a carrier traps itself."}, "notes": ["A starting distortion around a single atom was calculated for Te and Ge.", "The values leave out spin–orbit coupling.", "The remaining notes are on the crystal's structure and ground state.", "A real form can lie above another if it is made at high pressure or temperature. DFT can also misrank two forms, as r²SCAN puts rutile above anatase, and hcp Co above bcc.", "Without spin–orbit coupling, a narrow gap in r²SCAN+rVV10 of a compound of Sb, Te, Hg or Tl can be too wide as well as too narrow."], "caution": "The crystal's structure or ground state is in some doubt; see the notes after the results.", "structure": {"cell": {"a": 4.172, "c": 10.81}, "sites": [["Ge", "3a", 0, 0, 0], ["Te", "3a", 0, 0, 0.4677]], "relaxed_in": "r²SCAN+rVV10", "starting_structure": "a calculated one from the Materials Project"}, "values": {"trapping_energy_eV": 0.0}, "ground_state": {"method": "r²SCAN+rVV10", "program": "our DFT code", "energy_above_hull_meV_per_atom": 24, "magnetic_order": "none"}, "notes_on_the_results": {"notes": ["The supercell has 50 atoms, and its images lie 10.8 Å apart. In that cell, at one mean-value k-point, away from Γ, VASP relaxed four starting distortions with PBEsol, in which none bound the hole, and then the likeliest of them with r²SCAN+rVV10. In r²SCAN+rVV10, at that k-point, the undistorted cell's highest filled orbital is 60% on Te and 40% on Ge, counting only what lies within spheres about the atoms.", "No self-trapped hole was found. From the likeliest starting structure it spread too far to count as localised in both functionals, even when the forces that it exerts on the atoms were artificially increased. So the trapping energy is given as 0. A large polaron, wider than the cell, isn't ruled out.", "The remaining notes are on the crystal's structure and ground state.", "The crystal lies 24 meV per atom above another structure of this formula, one from Alexandria in space group R-3m, whose strongest bonds, judged by their lengths, form layers."]}, "run_times": {"this_property": ["Our DFT code, r²SCAN single point, 2 runs (2 atoms): 4 s (9×9×9 k-mesh) and 7 s (196 k-points) on 4 vCPUs (Intel Xeon).", "Our DFT code, r²SCAN single point with band energies, 3 runs (2 atoms, 432 k-points): from 4 s (bands at 45 k-points) to 12 s (bands at 249 k-points) on 4 vCPUs (Intel Xeon), summing to 20 s.", "Our DFT code, r²SCAN DFPT Γ-point phonons, permittivity and Born charges with their ground state (2 atoms, 9×9×9 k-mesh, 18×18×18 k-mesh for the density and further k-points of its own for the field's response): 2.0 min on 4 vCPUs (AMD EPYC)."]}}